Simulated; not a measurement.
{"formula": "LiTlCdSe3", "space_group": "Cm", "property": "spin–orbit splittings at the band edges", "method": {"name": "r²SCAN with spin–orbit coupling", "program": "dft", "known_error": "In our tests on 11 semiconductors with no atom heavier than tellurium, r²SCAN's split-off energies were typically 5% under the measured ones (in Carrier and Wei, arXiv:cond-mat/0403409), while its gaps are usually too narrow, and its spin splittings have had only one test against measurement (Sakano et al., arXiv:1205.3005)."}, "notes": ["The bands, and so the gap, were made self-consistent with spin–orbit coupling, with no atom moved.", "The remaining notes are on the crystal's structure and ground state.", "Without spin–orbit coupling, a narrow gap in r²SCAN+rVV10 of a compound of Sb, Te, Hg or Tl can be too wide as well as too narrow.", "With spin–orbit coupling a gap in r²SCAN+rVV10 is usually too narrow, so it needn't be nearer the real one than the gap without."], "values": {"r²SCAN_gap_without_the_coupling_eV": 0.97, "r²SCAN_gap_with_the_coupling_eV": 0.87, "valence_top_at": "Γ", "conduction_bottom_at": "Γ", "valence_split_off_energy_eV": 0.36, "valence_spin_splitting_meV": 0, "valence_spin_splitting_coefficient_α_eV_Å": 0.2, "conduction_spin_splitting_meV": 0, "conduction_spin_splitting_coefficient_α_eV_Å": 0.08}, "structure": {"cell": {"a": 14.129, "b": 4.281, "c": 5.962, "beta": 114.91}, "sites": [["Li", "2a", 0, 0, 0], ["Tl", "2a", 0.3367, 0, 0.3673], ["Cd", "2a", 0.6609, 0, 0.6781], ["Se", "2a", 0.1579, 0, 0.4131], ["Se", "2a", 0.5009, 0, 0.79], ["Se", "2a", 0.8383, 0, 0.0902]], "relaxed_in": "r²SCAN+rVV10", "starting_structure": "a calculated one, made by putting other elements into a structure from the Materials Project or the Crystallography Open Database and relaxing it with the learned potential PET-OMat"}, "ground_state": {"method": "r²SCAN+rVV10", "program": "dft", "energy_above_hull_meV_per_atom": 5, "magnetic_order": "none"}, "notes_on_the_results": {"notes": ["Without the coupling, the valence edge at Γ has three levels within 59 meV. With it, the second pair of levels there lies 35 meV lower than the first, and the third 384 meV lower. That fits one threefold level which the crystal field has split, with a split-off energy of 364 meV, though the levels' orbitals weren't examined.", "Without the coupling, the conduction edge isn't a threefold level that lies clear of the other bands, so it gets no split-off energy.", "Spins at the valence edge: the band's two branches lie within 1 meV of each other. Near Γ they part by 2αk, with a linear coefficient α of 0.20 eV Å along [0 1 0], 0.08 along [2 0 3], and next to nothing at right angles to both. The spins keep mostly to one axis, roughly along [1 0 2]. Their component along it makes up 99% of their squared length, with each direction of k weighted by its splitting squared. But the spin–orbit field that splits the branches keeps less to one axis than the spins do, since they follow it more fully along some axes than along others. The field's share, which is the largest α² over the sum of α² along α's three principal axes, is 88%, and counts as the overall share. Rashba's pattern makes up 58% of the spins' squared length, with the same weights.", "Spins at the conduction edge: the band's two branches lie within 1 meV of each other. Near Γ they part by 2αk, with a linear coefficient α of 0.08 eV Å roughly across [0 0 1] and next to nothing along it. The spins circle round the point at right angles to k, in Rashba's pattern. Their component along any one axis makes up at most 58% of their squared length, with each direction of k weighted by its splitting squared. Rashba's pattern makes up 99% of the spins' squared length, with the same weights."]}, "run_times": {"this_property": ["r²SCAN single point, 2 runs (6 atoms): 8 s (72 k-points) and 15 s (243 k-points) on 4 vCPUs (AMD EPYC 9R45).", "r²SCAN single point with band energies, 2 runs (6 atoms, 144 k-points): 15 s (bands at 5 k-points) and 43 s (bands at 204 k-points) on 4 vCPUs (Intel Xeon 6975P-C).", "r²SCAN+SOC single point with band energies (6 atoms, 120 k-points, with a search for the band edges over many further k-points): 35 s on 16 vCPUs (Intel Xeon).", "Together these used 15 vCPU-minutes."]}}